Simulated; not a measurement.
{"formula": "Rb2Sc2Sb2O", "space_group": "I4/mmm", "property": "relaxed structure and formation energy", "method": {"name": "r²SCAN+rVV10", "program": "dft"}, "notes": ["A learned potential took the relaxation's first steps, and DFT finished it. No distortion of lower symmetry was looked for, except any that an order of spins or orbitals brings, so the crystal may be unstable against one.", "The hull is built from a list of measured and predicted phases of these elements, in the same method. Most of those were relaxed by a learned potential and then loosely by DFT, which in a few left the potential's cell as it was.", "In our tests the cohesive energies of 22 transition metals missed by 0.4 eV per atom on average, and a compound carries its elements' errors in proportion.", "Our list of phases has no other structure of this formula, so none was compared."], "caution": "Some of these results are doubtful; see the notes after them.", "structure": {"cell": {"a": 4.508, "c": 18.778}, "sites": [["Rb", "4e", 0, 0, 0.1827], ["Sc", "4c", 0, 0.5, 0], ["Sb", "4e", 0, 0, 0.3949], ["O", "2a", 0, 0, 0]], "relaxed_in": "r²SCAN+rVV10", "before_relaxation": {"source": "a calculated one from the Alexandria database", "space_group": "I4/mmm", "cell": {"a": 4.538, "c": 19.399}, "sites": [["Rb", "4e", 0, 0, 0.1792], ["Sc", "4c", 0, 0.5, 0], ["Sb", "4e", 0, 0, 0.3971], ["O", "2a", 0, 0, 0]]}}, "values": {"formation_energy_eV_per_atom": -1.541, "energy_above_hull_meV_per_atom": 38, "cohesive_energy_eV_per_atom": 4.19, "band_gap_eV": 0.07, "gap_is_direct": true, "least_direct_gap_eV": 0.07, "density_g_per_cm3": 4.53, "volume_Å3_per_atom": 27.25, "magnetic_order": "none", "formation_energy_with_spin_orbit_eV_per_atom": -1.542, "band_gap_with_spin_orbit_eV": 0.0, "states_at_fermi_level_with_spin_orbit_per_eV_per_atom": 0.007, "dimensions_of_bonding": 3, "is_polar": false, "nearest_neighbours_Å": {"Sc–O": 2.25, "Sc–Sb": 3.0, "Rb–O": 3.43}, "neighbours": {"Rb": "1 O at 3.43 Å and 5 Sb (4 at 3.51 and 1 at 3.98 Å)", "Sc": "2 O at 2.25 Å (180° apart), 4 Sb at 3.00 Å and 4 Sc at 3.19 Å", "Sb": "4 Sc at 3.00 Å, 5 Rb (4 at 3.51 and 1 at 3.98 Å) and 1 Sb at 3.95 Å", "O": "4 Sc at 2.25 Å and 2 Rb at 3.43 Å [OSc₄Rb₂ octahedron, uneven bonds]"}, "lowest_mixture_of_other_formulas": [{"formula": "Rb3ScSb2", "space_group": "Ibam", "share_of_atoms": 0.571, "formation_energy_eV_per_atom": -0.755, "structure_is_by_analogy": true}, {"formula": "Sc2O3", "space_group": "Ia-3", "share_of_atoms": 0.238, "formation_energy_eV_per_atom": -3.914, "structure_is_from": "the Materials Project"}, {"formula": "ScSb", "space_group": "Fm-3m", "share_of_atoms": 0.191, "formation_energy_eV_per_atom": -1.13, "structure_is_from": "the Materials Project"}], "energy_above_that_mixture_meV_per_atom": 38}, "notes_on_the_results": {"notes": ["The values with spin–orbit coupling rest on a further run, with no atom moved. All the others leave it out. The states at the Fermi level that it has with the coupling are averaged over about 0.1 eV, and the mesh of k-points doesn't resolve so few.", "With a gap as narrow as this crystal's, r²SCAN+rVV10 can put the wrong valley lowest, as it does in Ge.", "The strongest bonds, judged by their lengths, form a three-dimensional network, which would be layers without the Rb–Sb bonds of 3.98 Å or more.", "The formation energy is relative to bcc Rb, hcp Sc (ferromagnetic in r²SCAN+rVV10, unlike the real metal; the moments lower that metal by about 40 meV per Sc atom), rhombohedral Sb and O₂ molecules.", "No moments survive from a start with parallel spins.", "The band gap is direct, at the zone-boundary point k = (0, 0, 1). The conduction bands are as low at Γ, to within 0.01 eV. Here k is in the reciprocal axes of the conventional cell.", "With spin–orbit coupling any gap is at most 0.05 eV.", "In r²SCAN+rVV10, a gap as narrow as this crystal's is often half the real one, or less."], "on_the_method": {"known_error": "On compounds with a large volume per atom in our tests, it missed measured formation enthalpies by 0.06 eV per atom and volumes by 1.7% on average. Its competing phases and elements may have used any of our builds. Put on one zero, their energies agreed within 0.13 meV per atom in nine of ten, but about one magnetic run in fifty ended in another state."}}, "run_times": {"relaxation_and_ground_state": ["The learned potential PET-MAD, first guess at the structure, which DFT may not use (7 atoms): 9 s on 4 vCPUs (AMD EPYC).", "r²SCAN+rVV10 single point, 5 runs (7 atoms): from 7 s (144 k-points) to 24 s (512 k-points) on 4 vCPUs (Intel Xeon), summing to 78 s.", "r²SCAN+rVV10 relaxation (7 atoms, 100 k-points, 5 steps): 20 s on 4 vCPUs (Intel Xeon).", "r²SCAN+rVV10 relaxation (7 atoms, 243 k-points, 4 steps): 8 s on 16 vCPUs (Intel Xeon).", "r²SCAN+rVV10 single point with band energies (7 atoms, 243 k-points, bands at 127 k-points): 16 s on 16 vCPUs (Intel Xeon).", "r²SCAN+rVV10 single point with band energies, 2 runs (7 atoms, 243 k-points): 10 s (bands at 13 k-points) and 15 s (bands at 3 k-points) on 4 vCPUs (Intel Xeon).", "r²SCAN+rVV10+SOC single point with band energies (7 atoms, 144 k-points, bands at 10 k-points): 16 s on 16 vCPUs (Intel Xeon).", "r²SCAN+rVV10+SOC single point with density of states (7 atoms, 147 k-points, 1,176-point k-mesh for the density of states): 58 s on 16 vCPUs (Intel Xeon).", "Together these used 35 vCPU-minutes."]}}